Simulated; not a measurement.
{"series": "Hf0.5Zr0.5O2 with 4 X on cation sites, in a cell of 32 formula units, as a (001) film at 0% strain", "what_changes": "the element X", "about": "These values are gathered from the members' own records, and the series may have further members that aren't given here. A pair of members is compared in the methods that have both. The methods disagree on it if two put it in opposite orders, each by more than any stated margin, and it's otherwise too close to tell if one is within that margin. Signs are counted likewise. A percentage is null where the mean size is within the margin. Agreement between methods doesn't show that they're right.", "quantities": [{"quantity": "the monoclinic (P2₁/c) phase's energy over that of the polar phase in the film's named orientation, in meV per formula unit", "methods_and_checks": ["DFT, from structures that the learned potential PET-MAD proposed. Each semilocal functional has its own relaxations, and any other method is a single point on those of r²SCAN+rVV10. A film is a bulk cell, strained from its own composition's stress-free polar phase. This phase takes its lowest orientation on that plane in r²SCAN+rVV10, while the polar one that it's set against isn't turned. The other methods mostly keep that orientation, which needn't be their lowest. The nearest checks against measurements follow, for r²SCAN+rVV10. The tetragonal phase's energy over the monoclinic's at 0 K, against the heats of that change in hot HfO2 and ZrO2: 28% too high on 2 values (mark 30%); the change is 98% off. This missed our marks. Whether the dopants with which one lab found a high remanent polarisation (Y, La, Sr, Ba, Nd, Sm and Er) favour polar over monoclinic HfO2, at 6.25%, more than those with a low one (Al, Ga, In, Mg, Co and Ni): 42 of 42 pairs go the right way. This met our marks. The order within either group wasn't tested. Which way HfO2's phases move with more Y, Sr, Ba, Mg or Ce, against experiment: 5 of 6 go the right way. This met our marks. The wrong one is Mg's."], "members": [{"member": "Ce", "r²SCAN+rVV10": -4.7, "r²SCAN": -19.0, "PBEsol": -22.1, "LDA": -8.6, "HSE06": -29.4}, {"member": "Ti", "r²SCAN+rVV10": -37.6, "r²SCAN": -46.5, "PBEsol": -55.1, "LDA": -46.2, "HSE06": -56.2}], "agreement": {"margin": 2.0, "all methods": {"on_each_member's_sign": {"agree": 2, "disagree": 0}, "on_each_pair's_order": {"agree": 1, "disagree": 0}}, "r²SCAN against r²SCAN+rVV10": {"on_each_member's_sign": {"agree": 2, "disagree": 0}, "on_each_pair's_order": {"agree": 1, "disagree": 0}, "mean_difference": -11.6, "mean_absolute_difference_as_percent_of_the_mean_size": 54.8, "mean_absolute_difference_in_changes_between_members_as_percent_of_their_mean_size": 16.4}, "PBEsol against r²SCAN+rVV10": {"on_each_member's_sign": {"agree": 2, "disagree": 0}, "on_each_pair's_order": {"agree": 1, "disagree": 0}, "mean_difference": -17.5, "mean_absolute_difference_as_percent_of_the_mean_size": 82.5, "mean_absolute_difference_in_changes_between_members_as_percent_of_their_mean_size": 0.3}, "LDA against r²SCAN+rVV10": {"on_each_member's_sign": {"agree": 2, "disagree": 0}, "on_each_pair's_order": {"agree": 1, "disagree": 0}, "mean_difference": -6.25, "mean_absolute_difference_as_percent_of_the_mean_size": 29.6, "mean_absolute_difference_in_changes_between_members_as_percent_of_their_mean_size": 14.3}, "HSE06 against r²SCAN+rVV10": {"on_each_member's_sign": {"agree": 2, "disagree": 0}, "on_each_pair's_order": {"agree": 1, "disagree": 0}, "mean_difference": -21.6, "mean_absolute_difference_as_percent_of_the_mean_size": 102.4, "mean_absolute_difference_in_changes_between_members_as_percent_of_their_mean_size": 18.5}}}, {"quantity": "the tetragonal (P4₂/nmc) phase's energy over that of the polar phase in the film's named orientation, in meV per formula unit", "methods_and_checks": ["DFT, from structures that the learned potential PET-MAD proposed. Each semilocal functional has its own relaxations, and any other method is a single point on those of r²SCAN+rVV10. A film is a bulk cell, strained from its own composition's stress-free polar phase. This phase takes its lowest orientation on that plane in r²SCAN+rVV10, while the polar one that it's set against isn't turned. The other methods mostly keep that orientation, which needn't be their lowest. The nearest checks against measurements follow, for r²SCAN+rVV10. The tetragonal phase's energy over the monoclinic's at 0 K, against the heats of that change in hot HfO2 and ZrO2: 28% too high on 2 values (mark 30%); the change is 98% off. This missed our marks. Whether the dopants with which one lab found a high remanent polarisation (Y, La, Sr, Ba, Nd, Sm and Er) favour polar over monoclinic HfO2, at 6.25%, more than those with a low one (Al, Ga, In, Mg, Co and Ni): 42 of 42 pairs go the right way. This met our marks. The order within either group wasn't tested. Which way HfO2's phases move with more Y, Sr, Ba, Mg or Ce, against experiment: 5 of 6 go the right way. This met our marks. The wrong one is Mg's."], "members": [{"member": "Ce", "note": "Its own record lists a doubt. In r²SCAN, the tetragonal phase distorted past our own limits for counting it as that phase.", "r²SCAN+rVV10": 36.1, "PBEsol": 32.1, "LDA": 21.0, "HSE06": 38.3}, {"member": "Ti", "note": "Its own record lists a doubt. The cell that is listed as tetragonal is so only on average. It has distorted with the cell's own period, and only 50% of the Hf and Zr that could have eight bonds keep them. An undistorted tetragonal phase would lie higher.", "r²SCAN+rVV10": 25.9, "r²SCAN": 20.4, "PBEsol": 24.7, "LDA": 29.8, "HSE06": 14.7}], "agreement": {"margin": 2.0, "all methods": {"on_each_member's_sign": {"agree": 2, "disagree": 0}, "on_each_pair's_order": {"agree": 0, "disagree": 1}}, "PBEsol against r²SCAN+rVV10": {"on_each_member's_sign": {"agree": 2, "disagree": 0}, "on_each_pair's_order": {"agree": 1, "disagree": 0}, "mean_difference": -2.6, "mean_absolute_difference_as_percent_of_the_mean_size": 8.4, "mean_absolute_difference_in_changes_between_members_as_percent_of_their_mean_size": 27.5}, "LDA against r²SCAN+rVV10": {"on_each_member's_sign": {"agree": 2, "disagree": 0}, "on_each_pair's_order": {"agree": 0, "disagree": 1}, "mean_difference": -5.6, "mean_absolute_difference_as_percent_of_the_mean_size": 30.6, "mean_absolute_difference_in_changes_between_members_as_percent_of_their_mean_size": 186.3}, "HSE06 against r²SCAN+rVV10": {"on_each_member's_sign": {"agree": 2, "disagree": 0}, "on_each_pair's_order": {"agree": 1, "disagree": 0}, "mean_difference": -4.5, "mean_absolute_difference_as_percent_of_the_mean_size": 21.6, "mean_absolute_difference_in_changes_between_members_as_percent_of_their_mean_size": 131.4}}}, {"quantity": "the best-oriented polar phase's energy over that of the polar phase in the film's named orientation, in meV per formula unit", "methods_and_checks": ["DFT, from structures that the learned potential PET-MAD proposed. Each semilocal functional has its own relaxations, and any other method is a single point on those of r²SCAN+rVV10. A film is a bulk cell, strained from its own composition's stress-free polar phase. This phase takes its lowest orientation on that plane in r²SCAN+rVV10, while the polar one that it's set against isn't turned. The other methods mostly keep that orientation, which needn't be their lowest. The nearest checks against measurements follow, for r²SCAN+rVV10. The tetragonal phase's energy over the monoclinic's at 0 K, against the heats of that change in hot HfO2 and ZrO2: 28% too high on 2 values (mark 30%); the change is 98% off. This missed our marks. Whether the dopants with which one lab found a high remanent polarisation (Y, La, Sr, Ba, Nd, Sm and Er) favour polar over monoclinic HfO2, at 6.25%, more than those with a low one (Al, Ga, In, Mg, Co and Ni): 42 of 42 pairs go the right way. This met our marks. The order within either group wasn't tested. Which way HfO2's phases move with more Y, Sr, Ba, Mg or Ce, against experiment: 5 of 6 go the right way. This met our marks. The wrong one is Mg's."], "members": [{"member": "Ce", "r²SCAN+rVV10": 0.0, "r²SCAN": 0.0, "PBEsol": 0.0, "LDA": 0.0, "HSE06": 0.0}, {"member": "Ti", "r²SCAN+rVV10": 0.0, "r²SCAN": 0.0, "PBEsol": 0.0, "LDA": 0.0, "HSE06": 0.0}], "agreement": {"margin": 2.0, "all methods": {"on_each_member's_sign": {"agree": 0, "disagree": 0, "too_close_to_tell": 2}, "on_each_pair's_order": {"agree": 0, "disagree": 0, "too_close_to_tell": 1}}, "r²SCAN against r²SCAN+rVV10": {"on_each_member's_sign": {"agree": 0, "disagree": 0, "too_close_to_tell": 2}, "on_each_pair's_order": {"agree": 0, "disagree": 0, "too_close_to_tell": 1}, "mean_difference": 0.0, "mean_absolute_difference_as_percent_of_the_mean_size": null, "mean_absolute_difference_in_changes_between_members_as_percent_of_their_mean_size": null}, "PBEsol against r²SCAN+rVV10": {"on_each_member's_sign": {"agree": 0, "disagree": 0, "too_close_to_tell": 2}, "on_each_pair's_order": {"agree": 0, "disagree": 0, "too_close_to_tell": 1}, "mean_difference": 0.0, "mean_absolute_difference_as_percent_of_the_mean_size": null, "mean_absolute_difference_in_changes_between_members_as_percent_of_their_mean_size": null}, "LDA against r²SCAN+rVV10": {"on_each_member's_sign": {"agree": 0, "disagree": 0, "too_close_to_tell": 2}, "on_each_pair's_order": {"agree": 0, "disagree": 0, "too_close_to_tell": 1}, "mean_difference": 0.0, "mean_absolute_difference_as_percent_of_the_mean_size": null, "mean_absolute_difference_in_changes_between_members_as_percent_of_their_mean_size": null}, "HSE06 against r²SCAN+rVV10": {"on_each_member's_sign": {"agree": 0, "disagree": 0, "too_close_to_tell": 2}, "on_each_pair's_order": {"agree": 0, "disagree": 0, "too_close_to_tell": 1}, "mean_difference": 0.0, "mean_absolute_difference_as_percent_of_the_mean_size": null, "mean_absolute_difference_in_changes_between_members_as_percent_of_their_mean_size": null}}}, {"quantity": "the polar phase's gap, in eV", "methods_and_checks": ["DFT, from structures that the learned potential PET-MAD proposed. Each semilocal functional has its own relaxations, and any other method is a single point on those of r²SCAN+rVV10. A film is a bulk cell, strained from its own composition's stress-free polar phase. The gap counts a defect's level. The nearest checks against measurements follow. The HSE06 gap, against a film of Hf0.5Zr0.5O2: 6% too high on 1 value (mark 10%). This met our marks."], "members": [{"member": "Ce", "r²SCAN+rVV10": 2.3, "r²SCAN": 2.26, "PBEsol": 2.02, "LDA": 2.08, "HSE06": 3.88}, {"member": "Ti", "r²SCAN+rVV10": 3.33, "r²SCAN": 3.35, "PBEsol": 2.95, "LDA": 2.97, "HSE06": 4.61}], "agreement": {"margin": 0.03, "all methods": {"on_each_member's_sign": {"agree": 2, "disagree": 0}, "on_each_pair's_order": {"agree": 1, "disagree": 0}}, "r²SCAN against r²SCAN+rVV10": {"on_each_member's_sign": {"agree": 2, "disagree": 0}, "on_each_pair's_order": {"agree": 1, "disagree": 0}, "mean_difference": -0.01, "mean_absolute_difference_as_percent_of_the_mean_size": 1.1, "mean_absolute_difference_in_changes_between_members_as_percent_of_their_mean_size": 5.8}, "PBEsol against r²SCAN+rVV10": {"on_each_member's_sign": {"agree": 2, "disagree": 0}, "on_each_pair's_order": {"agree": 1, "disagree": 0}, "mean_difference": -0.33, "mean_absolute_difference_as_percent_of_the_mean_size": 11.7, "mean_absolute_difference_in_changes_between_members_as_percent_of_their_mean_size": 9.7}, "LDA against r²SCAN+rVV10": {"on_each_member's_sign": {"agree": 2, "disagree": 0}, "on_each_pair's_order": {"agree": 1, "disagree": 0}, "mean_difference": -0.29, "mean_absolute_difference_as_percent_of_the_mean_size": 10.3, "mean_absolute_difference_in_changes_between_members_as_percent_of_their_mean_size": 13.6}, "HSE06 against r²SCAN+rVV10": {"on_each_member's_sign": {"agree": 2, "disagree": 0}, "on_each_pair's_order": {"agree": 1, "disagree": 0}, "mean_difference": 1.43, "mean_absolute_difference_as_percent_of_the_mean_size": 50.8, "mean_absolute_difference_in_changes_between_members_as_percent_of_their_mean_size": 29.1}}}, {"quantity": "the barrier to uniform reversal by the tetragonal structure, in meV per formula unit", "methods_and_checks": ["DFT, from structures that the learned potential PET-MAD proposed. Each semilocal functional has its own relaxations, and any other method is a single point on those of r²SCAN+rVV10. A film is a bulk cell, strained from its own composition's stress-free polar phase. A barrier is its top over the starting state, so it leaves out the larger climb from any lower structure on the way. Barriers have no measured values. The nearest checks against measurements follow, for r²SCAN+rVV10. The steepest slope of a uniform reversal's energy against its polarisation, on the route where it's least, against the coercive fields along c of (111) HfO2 films with Ce, Y or Zr: 7.7 times as large on 5 values (mark 50%). This missed our marks. Films switch by nuclei and moving walls."], "members": [{"member": "Ce", "r²SCAN+rVV10": 42.3, "r²SCAN": 43.6, "PBEsol": 38.3, "LDA": 33.6, "HSE06": 41.2}, {"member": "Ti", "note": "Its own record lists a doubt. In r²SCAN the band by the tetragonal structure settled on another way than in r²SCAN+rVV10, so its top (36.2 meV per formula unit) isn't counted as this route's barrier.", "r²SCAN+rVV10": 52.4, "PBEsol": 50.1, "LDA": 55.6, "HSE06": 44.9}], "agreement": {"margin": 2.0, "all methods": {"on_each_member's_sign": {"agree": 2, "disagree": 0}, "on_each_pair's_order": {"agree": 1, "disagree": 0}}, "PBEsol against r²SCAN+rVV10": {"on_each_member's_sign": {"agree": 2, "disagree": 0}, "on_each_pair's_order": {"agree": 1, "disagree": 0}, "mean_difference": -3.15, "mean_absolute_difference_as_percent_of_the_mean_size": 6.7, "mean_absolute_difference_in_changes_between_members_as_percent_of_their_mean_size": 16.8}, "LDA against r²SCAN+rVV10": {"on_each_member's_sign": {"agree": 2, "disagree": 0}, "on_each_pair's_order": {"agree": 1, "disagree": 0}, "mean_difference": -2.75, "mean_absolute_difference_as_percent_of_the_mean_size": 12.6, "mean_absolute_difference_in_changes_between_members_as_percent_of_their_mean_size": 117.8}, "HSE06 against r²SCAN+rVV10": {"on_each_member's_sign": {"agree": 2, "disagree": 0}, "on_each_pair's_order": {"agree": 1, "disagree": 0}, "mean_difference": -4.3, "mean_absolute_difference_as_percent_of_the_mean_size": 9.1, "mean_absolute_difference_in_changes_between_members_as_percent_of_their_mean_size": 63.4}}}, {"quantity": "the barrier to uniform reversal across the cation planes, in meV per formula unit", "methods_and_checks": ["DFT, from structures that the learned potential PET-MAD proposed. Each semilocal functional has its own relaxations, and any other method is a single point on those of r²SCAN+rVV10. A film is a bulk cell, strained from its own composition's stress-free polar phase. A barrier is its top over the starting state, so it leaves out the larger climb from any lower structure on the way. Barriers have no measured values. The nearest checks against measurements follow, for r²SCAN+rVV10. The steepest slope of a uniform reversal's energy against its polarisation, on the route where it's least, against the coercive fields along c of (111) HfO2 films with Ce, Y or Zr: 7.7 times as large on 5 values (mark 50%). This missed our marks. Films switch by nuclei and moving walls."], "members": [{"member": "Ce", "r²SCAN+rVV10": 147.4, "r²SCAN": 160.4, "PBEsol": 151.5, "LDA": 149.2, "HSE06": 179.3}, {"member": "Ti", "r²SCAN+rVV10": 122.4, "r²SCAN": 138.6, "PBEsol": 123.5, "LDA": 118.7, "HSE06": 151.7}], "agreement": {"margin": 2.0, "all methods": {"on_each_member's_sign": {"agree": 2, "disagree": 0}, "on_each_pair's_order": {"agree": 1, "disagree": 0}}, "r²SCAN against r²SCAN+rVV10": {"on_each_member's_sign": {"agree": 2, "disagree": 0}, "on_each_pair's_order": {"agree": 1, "disagree": 0}, "mean_difference": 14.6, "mean_absolute_difference_as_percent_of_the_mean_size": 10.8, "mean_absolute_difference_in_changes_between_members_as_percent_of_their_mean_size": 12.8}, "PBEsol against r²SCAN+rVV10": {"on_each_member's_sign": {"agree": 2, "disagree": 0}, "on_each_pair's_order": {"agree": 1, "disagree": 0}, "mean_difference": 2.6, "mean_absolute_difference_as_percent_of_the_mean_size": 1.9, "mean_absolute_difference_in_changes_between_members_as_percent_of_their_mean_size": 12.0}, "LDA against r²SCAN+rVV10": {"on_each_member's_sign": {"agree": 2, "disagree": 0}, "on_each_pair's_order": {"agree": 1, "disagree": 0}, "mean_difference": -0.95, "mean_absolute_difference_as_percent_of_the_mean_size": 2.0, "mean_absolute_difference_in_changes_between_members_as_percent_of_their_mean_size": 22.0}, "HSE06 against r²SCAN+rVV10": {"on_each_member's_sign": {"agree": 2, "disagree": 0}, "on_each_pair's_order": {"agree": 1, "disagree": 0}, "mean_difference": 30.6, "mean_absolute_difference_as_percent_of_the_mean_size": 22.7, "mean_absolute_difference_in_changes_between_members_as_percent_of_their_mean_size": 10.4}}}, {"quantity": "the barrier on the lowest free path found, in meV per formula unit", "methods_and_checks": ["DFT, from structures that the learned potential PET-MAD proposed. Each semilocal functional has its own relaxations, and any other method is a single point on those of r²SCAN+rVV10. A film is a bulk cell, strained from its own composition's stress-free polar phase. A barrier is its top over the starting state, so it leaves out the larger climb from any lower structure on the way. On a free path the rows of atoms needn't reverse in step, so its barrier depends on the cell's size. The main method is r²SCAN+rVV10. The other methods have only the saddle that is highest in the main one. Barriers have no measured values. The nearest checks against measurements follow, for r²SCAN+rVV10. The steepest slope of a uniform reversal's energy against its polarisation, on the route where it's least, against the coercive fields along c of (111) HfO2 films with Ce, Y or Zr: 7.7 times as large on 5 values (mark 50%). This missed our marks. Films switch by nuclei and moving walls."], "members": [{"member": "Ce", "r²SCAN+rVV10": 38.4, "r²SCAN": 37.0, "PBEsol": 34.5, "LDA": 28.1, "HSE06": 38.7}, {"member": "Ti", "note": "Its own record lists a doubt. On the free path HSE06 has only a point at the r²SCAN+rVV10 top, and is much lower there. Its own top may lie elsewhere on that path and be higher.", "r²SCAN+rVV10": 32.7, "r²SCAN": 26.1, "PBEsol": 33.1, "LDA": 38.4, "HSE06": 21.5}], "agreement": {"margin": 2.0, "all methods": {"on_each_member's_sign": {"agree": 2, "disagree": 0}, "on_each_pair's_order": {"agree": 0, "disagree": 1}}, "r²SCAN against r²SCAN+rVV10": {"on_each_member's_sign": {"agree": 2, "disagree": 0}, "on_each_pair's_order": {"agree": 1, "disagree": 0}, "mean_difference": -4.0, "mean_absolute_difference_as_percent_of_the_mean_size": 11.3, "mean_absolute_difference_in_changes_between_members_as_percent_of_their_mean_size": 91.2}, "PBEsol against r²SCAN+rVV10": {"on_each_member's_sign": {"agree": 2, "disagree": 0}, "on_each_pair's_order": {"agree": 0, "disagree": 0, "too_close_to_tell": 1}, "mean_difference": -1.75, "mean_absolute_difference_as_percent_of_the_mean_size": 6.0, "mean_absolute_difference_in_changes_between_members_as_percent_of_their_mean_size": 75.4}, "LDA against r²SCAN+rVV10": {"on_each_member's_sign": {"agree": 2, "disagree": 0}, "on_each_pair's_order": {"agree": 0, "disagree": 1}, "mean_difference": -2.3, "mean_absolute_difference_as_percent_of_the_mean_size": 22.5, "mean_absolute_difference_in_changes_between_members_as_percent_of_their_mean_size": 280.7}, "HSE06 against r²SCAN+rVV10": {"on_each_member's_sign": {"agree": 2, "disagree": 0}, "on_each_pair's_order": {"agree": 1, "disagree": 0}, "mean_difference": -5.45, "mean_absolute_difference_as_percent_of_the_mean_size": 16.2, "mean_absolute_difference_in_changes_between_members_as_percent_of_their_mean_size": 201.8}}}, {"quantity": "the polarisation that reverses by the tetragonal structure, in μC/cm²", "methods_and_checks": ["DFT, from structures that the learned potential PET-MAD proposed. Each semilocal functional has its own relaxations, and any other method is a single point on those of r²SCAN+rVV10. A film is a bulk cell, strained from its own composition's stress-free polar phase. The nearest checks against measurements follow, for r²SCAN+rVV10. The polarisation by the tetragonal route, against spontaneous ones inferred from Y-doped HfO2 films: 12% off on 3 values (mark 20%). This met our marks. That polarisation, against √3 times the remanent one of (111) HfO2 films with Ce, Y or Zr: 2.1 times as large on 5 values (mark 20%); the changes are 46% off; 2 of 2 go the right way. This missed our marks. A remanent value counts only the part of a film that is polar and switches."], "members": [{"member": "Ce", "r²SCAN+rVV10": 48.2, "r²SCAN": 46.2, "PBEsol": 48.3, "LDA": 49.8}, {"member": "Ti", "r²SCAN+rVV10": 53.3, "r²SCAN": 48.8, "PBEsol": 54.3, "LDA": 58.1}], "agreement": {"margin": 0.3, "all methods": {"on_each_member's_sign": {"agree": 2, "disagree": 0}, "on_each_pair's_order": {"agree": 1, "disagree": 0}}, "r²SCAN against r²SCAN+rVV10": {"on_each_member's_sign": {"agree": 2, "disagree": 0}, "on_each_pair's_order": {"agree": 1, "disagree": 0}, "mean_difference": -3.25, "mean_absolute_difference_as_percent_of_the_mean_size": 6.4, "mean_absolute_difference_in_changes_between_members_as_percent_of_their_mean_size": 49.0}, "PBEsol against r²SCAN+rVV10": {"on_each_member's_sign": {"agree": 2, "disagree": 0}, "on_each_pair's_order": {"agree": 1, "disagree": 0}, "mean_difference": 0.55, "mean_absolute_difference_as_percent_of_the_mean_size": 1.1, "mean_absolute_difference_in_changes_between_members_as_percent_of_their_mean_size": 17.6}, "LDA against r²SCAN+rVV10": {"on_each_member's_sign": {"agree": 2, "disagree": 0}, "on_each_pair's_order": {"agree": 1, "disagree": 0}, "mean_difference": 3.2, "mean_absolute_difference_as_percent_of_the_mean_size": 6.3, "mean_absolute_difference_in_changes_between_members_as_percent_of_their_mean_size": 62.7}}}, {"quantity": "the polarisation that reverses across the cation planes, in μC/cm²", "methods_and_checks": ["DFT, from structures that the learned potential PET-MAD proposed. Each semilocal functional has its own relaxations, and any other method is a single point on those of r²SCAN+rVV10. A film is a bulk cell, strained from its own composition's stress-free polar phase. The nearest checks against measurements follow, for r²SCAN+rVV10. The polarisation by the tetragonal route, against spontaneous ones inferred from Y-doped HfO2 films: 12% off on 3 values (mark 20%). This met our marks. That polarisation, against √3 times the remanent one of (111) HfO2 films with Ce, Y or Zr: 2.1 times as large on 5 values (mark 20%); the changes are 46% off; 2 of 2 go the right way. This missed our marks. A remanent value counts only the part of a film that is polar and switches."], "members": [{"member": "Ce", "r²SCAN+rVV10": 71.0, "r²SCAN": 72.4, "PBEsol": 71.4, "LDA": 71.8}, {"member": "Ti", "r²SCAN+rVV10": 70.0, "r²SCAN": 73.9, "PBEsol": 69.2, "LDA": 67.3}], "agreement": {"margin": 0.3, "all methods": {"on_each_member's_sign": {"agree": 2, "disagree": 0}, "on_each_pair's_order": {"agree": 0, "disagree": 1}}, "r²SCAN against r²SCAN+rVV10": {"on_each_member's_sign": {"agree": 2, "disagree": 0}, "on_each_pair's_order": {"agree": 0, "disagree": 1}, "mean_difference": 2.65, "mean_absolute_difference_as_percent_of_the_mean_size": 3.8, "mean_absolute_difference_in_changes_between_members_as_percent_of_their_mean_size": 250.0}, "PBEsol against r²SCAN+rVV10": {"on_each_member's_sign": {"agree": 2, "disagree": 0}, "on_each_pair's_order": {"agree": 1, "disagree": 0}, "mean_difference": -0.2, "mean_absolute_difference_as_percent_of_the_mean_size": 0.9, "mean_absolute_difference_in_changes_between_members_as_percent_of_their_mean_size": 120.0}, "LDA against r²SCAN+rVV10": {"on_each_member's_sign": {"agree": 2, "disagree": 0}, "on_each_pair's_order": {"agree": 1, "disagree": 0}, "mean_difference": -0.95, "mean_absolute_difference_as_percent_of_the_mean_size": 2.5, "mean_absolute_difference_in_changes_between_members_as_percent_of_their_mean_size": 350.0}}}]}